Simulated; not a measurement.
{"formula": "CaV4O9", "space_group": "P4/n", "property": "a calculation that gave no result", "of": {"calculation": "a core-hole calculation", "settings": {"element": "V", "functional": "hse06"}}, "method": {"name": "a core-hole calculation in HSE06, for the crystal as relaxed in r²SCAN+U (U = 1 eV on V)", "program": "dft"}, "notes": ["The remaining notes are on the crystal's structure and ground state.", "r²SCAN+U can choose the wrong magnetic order, or give one to a crystal that really has none.", "A U can give moments to a compound with one d electron that really has none, as it does the metal SrVO₃, and VO₂, whose ions really pair."], "caution": "The crystal's structure or ground state is in some doubt; see the notes after the results.", "structure": {"origin_choice": 2, "cell": {"a": 8.303, "c": 5.007}, "sites": [["Ca", "2c", 0.25, 0.25, 0.3361], ["V", "8g", 0.0367, 0.6589, 0.1306], ["O", "2a", 0.25, 0.75, 0], ["O", "8g", 0.0002, 0.3227, 0.5552], ["O", "8g", 0.0434, 0.1431, 0.0334]], "relaxed_in": "r²SCAN+U (U = 1 eV on V)", "starting_structure": "a measured one from the Crystallography Open Database"}, "ground_state": {"method": "r²SCAN+U", "program": "dft", "energy_above_hull_meV_per_atom": 6, "magnetic_order": "antiferromagnetic", "kind_of_order_is_decided_in_this_method": false}, "notes_on_the_results": {"notes": ["The DFT code gave no binding energy, since with the hole the supercell's moments or occupations changed by more than it allows for a hole.", "The remaining notes are on the crystal's structure and ground state.", "Learned potentials relaxed some other structures of this formula and put them higher, and DFT didn't calculate them, so one may still be lower.", "The magnetic order is undecided, since the lowest states are too close to rank with confidence."]}, "run_times": {"this_calculation": ["HSE06 single point (56 atoms, 8 k-points, spin-polarised): 7.0 min on 16 vCPUs (AMD EPYC).", "PBEsol+U DFPT permittivity and Born charges with their ground state (56 atoms, 36 k-points, 144-point k-mesh for the field's response in a reduced basis, spin-polarised): 11 min on 32 vCPUs (AMD EPYC).", "pydefect, image-charge correction: 1 s on 4 vCPUs (Intel Xeon).", "HSE06 ΔSCF core-level binding energy from a ground state and a core-hole run, with its final state rejected (56 atoms, 8 k-points, spin-polarised): 50 min on 32 vCPUs (AMD EPYC).", "Together these used 35 vCPU-hours."]}}